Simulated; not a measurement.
{"formula": "C2H9BKN", "space_group": "P2_1/c", "property": "one free layer's structure and bands, and the energy to peel it off the crystal", "method": {"name": "r²SCAN+rVV10, with HSE06 for the gap that is marked so", "program": "dft", "known_error": "In our tests its exfoliation energies lay within the wide scatter of measurements for three crystals and 35% under the one measurement for a fourth, the gaps of 11 monolayers were on average a fifth narrower than tunnelling spectra give on a substrate (which itself narrows them), and the ionisation energies of three dichalcogenides were within 0.15 eV of the usual values on a substrate, so that with the narrow gaps their affinities came out 0.4 to 0.6 eV too large, while wide-gap BN's ionisation energy was 1.5 eV too small. Those tests were all without HSE06."}, "notes": ["X lies along the layer's a, and Y along its b.", "The layer's values leave out spin–orbit coupling.", "The shortest contact between the crystal's layers is H–H.", "The layer was relaxed with about 14 Å of vacuum between its images, keeping its symmetry, and wasn't tested for distortions or unstable vibrations. Its cell is converged to about 0.3% by its stress, with any steps made between relaxations in fixed cells.", "The space group and the ground state are the bulk crystal's, as are the sizes of the errors in the later notes, though their warnings about the method hold for the layer too.", "The remaining notes are on the crystal's structure and ground state.", "The gap in r²SCAN+rVV10 is typically 20 to 30% too narrow, by our tests."], "caution": "Some of these results are doubtful; see the notes after them.", "values": {"exfoliation_energy_meV_per_Å2": 10.6, "exfoliation_energy_meV_per_atom": 9, "layer_band_gap_eV": 4.1, "layer_gap_is_direct": null, "layer_least_direct_gap_eV": 4.18, "layer_least_direct_gap_at": "Γ", "layer_band_gap_hse06_eV": 4.65, "layer_ionisation_energy_eV": 4.67, "layer_electron_affinity_eV": 0.58, "layer_magnetic_order": "none", "layer_thickness_between_outermost_nuclei_Å": 9.57, "layer_strain_when_freed_percent": {"least": -0.9, "greatest": 1.4}, "layer_spacing_in_the_crystal_Å": 10.6, "shortest_contact_between_layers_Å": 2.42}, "structure": {"free_layer": {"layer_group_in_its_standard_setting": "p2_1/b11", "cell": {"a": 5.423, "b": 9.286, "gamma": 90.0}, "columns": ["element", "x", "y", "height_Å"], "atoms": [["K", 0.0303, 0.8307, -1.473], ["K", 0.4697, 0.3307, -1.473], ["K", 0.5303, 0.6693, 1.473], ["K", 0.9697, 0.1693, 1.473], ["B", 0.5043, 0.6741, -1.619], ["B", 0.9958, 0.1741, -1.619], ["B", 0.0043, 0.8259, 1.619], ["B", 0.4957, 0.3259, 1.619], ["C", 0.5921, 0.7877, -3.807], ["C", 0.9079, 0.2877, -3.807], ["C", 0.173, 0.0847, -3.759], ["C", 0.327, 0.5847, -3.759], ["C", 0.673, 0.4153, 3.759], ["C", 0.827, 0.9153, 3.759], ["C", 0.0921, 0.7123, 3.807], ["C", 0.4079, 0.2123, 3.807], ["N", 0.0881, 0.2096, -3.024], ["N", 0.4119, 0.7096, -3.024], ["N", 0.5881, 0.2904, 3.024], ["N", 0.9119, 0.7904, 3.024], ["H", 0.5182, 0.8178, -4.787], ["H", 0.9818, 0.3178, -4.787], ["H", 0.2465, 0.6157, -4.722], ["H", 0.2535, 0.1157, -4.722], ["H", 0.7376, 0.2242, -3.987], ["H", 0.7624, 0.7242, -3.987], ["H", 0.0233, 0.0068, -3.98], ["H", 0.4767, 0.5068, -3.98], ["H", 0.644, 0.8873, -3.295], ["H", 0.856, 0.3873, -3.295], ["H", 0.1852, 0.5283, -3.187], ["H", 0.3148, 0.0283, -3.187], ["H", 0.6978, 0.6005, -1.613], ["H", 0.8022, 0.1005, -1.613], ["H", 0.1552, 0.1062, -1.002], ["H", 0.3448, 0.6062, -1.002], ["H", 0.5452, 0.7869, -1.002], ["H", 0.9548, 0.2869, -1.002], ["H", 0.0452, 0.7131, 1.002], ["H", 0.4548, 0.2131, 1.002], ["H", 0.6552, 0.3938, 1.002], ["H", 0.8448, 0.8938, 1.002], ["H", 0.1978, 0.8995, 1.613], ["H", 0.3022, 0.3995, 1.613], ["H", 0.6852, 0.9718, 3.187], ["H", 0.8148, 0.4717, 3.187], ["H", 0.144, 0.6127, 3.295], ["H", 0.356, 0.1127, 3.295], ["H", 0.5233, 0.4932, 3.98], ["H", 0.9767, 0.9932, 3.98], ["H", 0.2375, 0.2758, 3.987], ["H", 0.2625, 0.7758, 3.987], ["H", 0.7465, 0.8843, 4.722], ["H", 0.7535, 0.3843, 4.722], ["H", 0.0182, 0.6822, 4.787], ["H", 0.4818, 0.1822, 4.787]], "relaxed_in": "r²SCAN+rVV10"}, "bulk_crystal": {"cell": {"a": 10.645, "b": 5.347, "c": 9.373, "beta": 95.32}, "sites": [["K", "4e", 0.1387, 0.0264, 0.1841], ["B", "4e", 0.1524, 0.4984, 0.3454], ["C", "4e", 0.3493, 0.1884, 0.9624], ["C", "4e", 0.3632, 0.5868, 0.2664], ["N", "4e", 0.2856, 0.0976, 0.8294], ["H", "4e", 0.092, 0.1617, 0.905], ["H", "4e", 0.0971, 0.5396, 0.2257], ["H", "4e", 0.1509, 0.6958, 0.4172], ["H", "4e", 0.2925, 0.1671, 0.5081], ["H", "4e", 0.3201, 0.6427, 0.1606], ["H", "4e", 0.3679, 0.039, 0.0438], ["H", "4e", 0.377, 0.7578, 0.3333], ["H", "4e", 0.4413, 0.2296, 0.4459], ["H", "4e", 0.4572, 0.5125, 0.2519]], "relaxed_in": "r²SCAN+rVV10", "starting_structure": "a measured one from the Crystallography Open Database"}}, "ground_state": {"method": "r²SCAN+rVV10", "program": "dft", "energy_above_hull_meV_per_atom": 138, "magnetic_order": "none"}, "notes_on_the_results": {"notes": ["The layer's gap comes out indirect, with its valence top at X and its conduction bottom at Γ, but by under 0.1 eV, too little for the method to settle.", "In HSE06, by the DFT code, at the same positions and without spin–orbit coupling, the layer's gap is 4.65 eV, direct or nearly so. The crystal's gap in HSE06 is 5.02 eV.", "The lowest empty level lies so near the vacuum's that it may be a diffuse state, which spreads out from the layer's faces. Its depth, and so the gap and the affinity, can depend much on the functional."]}, "run_times": {"this_property": ["r²SCAN+rVV10 single point, 12 runs (56 atoms): from 7 s to 16 s (both of those: 45 k-points) on 16 vCPUs (AMD EPYC), summing to 2.1 min.", "r²SCAN+rVV10 relaxation in a fixed cell, 8 runs (56 atoms): from 17 s (15 k-points, cell with vacuum, 4 steps) to 36 s (15 k-points, cell with vacuum, 11 steps) on 16 vCPUs (AMD EPYC), summing to 2.9 min.", "r²SCAN+rVV10 single point with band energies, 2 runs (56 atoms, 15 k-points, cell with vacuum): 20 s (bands at 20 k-points) and 25 s (bands at 35 k-points) on 16 vCPUs (AMD EPYC).", "HSE06 single point with band energies (56 atoms, 6 k-points, bands at 1 k-point, cell with vacuum): 34 s on 32 vCPUs (AMD EPYC).", "HSE06 single point (56 atoms, 12 k-points): 17 s on 16 vCPUs (AMD EPYC).", "Together these used 1.9 vCPU-hours."]}}